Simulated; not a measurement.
{"formula": "GeO2", "space_group": "P3_121", "property": "a dopant's or impurity's charge states, levels and formation energy", "of": {"defect": "interstitial Mg"}, "series": ["Guests between the atoms in GeO2 (P3_121)", "Mg between the atoms in different crystals"], "results": {"r²SCAN": {"method": {"name": "r²SCAN supercell at one k-point, searched from several starting structures in PBEsol, corrected for its size, and set against HSE06's band edges, with the energies of the states that are stable or nearly so from a larger supercell of 162 atoms", "program": "VASP 6.6.1 for the supercells and the alignment of the band edges, and our DFT code for the host's permittivities, gap in HSE06 and competing phases, with our own scripts for the search, the relaxations and the size correction", "known_error": "As it's run here, against 10 measured levels of interstitials (all in Si or Ge), this method was 0.08 eV off on average, or 7% of the gap (18% at worst), where guessing mid-gap is 27% off. Any that it didn't find in the gap (2) count as at its edge. That passed our mark. The tests of the method as it's run here weren't blind: the calculation, and our rules for which values count, were refined after results on those cases had been seen, though nothing was fitted to them. Formation energies were checked only for 8 interstitial 3d metals in Si, and were 0.43 eV (16%) from measured ones on average, and mostly too low.", "formation_energies": "They are VASP's, all raised by 0.08 eV, which is our DFT code's difference from it on single points at a charge of +2, each with its own elements. That is because VASP's PAW files here are lighter."}, "values": {"host_band_gap_in_HSE06_eV": 5.49, "stable_charges": [2, 0], "further_charges_may_be_stable": true, "transition_levels": [{"charges": "+2/0", "above_valence_band_eV": 3.96, "below_conduction_band_eV": 1.52}], "formation_energy_with_fermi_level_at_valence_band_top_eV": {"+2": -5.45, "0": 2.48}, "formation_energy_with_fermi_level_in_mid_gap_eV": 0.04, "growth_for_these_energies": {"favours_the_defect": "most", "chemical_potentials_from_elements_at_0_K_eV": {"Mg": -3.84}, "in_equilibrium_with": ["elemental Ge", "solid MgGeO₃ from the Materials Project"]}}, "bader_charges": {"method": "Bader's partition of r²SCAN's density in our DFT code, on VASP's structures and spins, in units of e. They are usually much smaller than formal charges.", "by_the_cell's_charge": {"+2": {"guest": 1.77, "nearest_neighbours": [{"element": "O", "count": 6, "mean_charge": -1.33, "in_the_perfect_crystal": -1.27}]}, "0": {"guest": 1.77, "nearest_neighbours": [{"element": "O", "count": 4, "mean_charge": -1.36, "in_the_perfect_crystal": -1.27}]}}}, "second_code": {"method": "Our DFT code repeated the stable states in r²SCAN as single points on VASP's structures and spins, with its own PAW files and its own energies of the elements. It then searched each for a lower electronic state, with the spin free and the atoms held. The structures, the band edges, any change in a larger supercell and any hydrogen-like estimate are taken from the first calculation, so those aren't checked.", "levels_above_valence_band": {"(+2/0)": {"VASP_eV": 3.96, "dft_eV": 3.98, "difference_as_percent_of_the_gap": 0.2}}, "formation_energy_from_the_elements_in_mid_gap": {"VASP_eV": -3.88, "dft_eV": -3.8, "difference_as_percent": 2.0}, "search_by_charge": {"+2": "It found no state more than 0.05 eV lower.", "0": "It found no state more than 0.05 eV lower."}}}, "HSE06": {"method": {"name": "HSE06 supercell at one k-point, with the atoms relaxed from where r²SCAN left them after a search in PBEsol, and corrected for its size, with r²SCAN's changes of energy in a larger supercell of 162 atoms", "program": "Our DFT code, after the semilocal runs in VASP 6.6.1, with our own scripts for the search, the relaxations and the size correction", "known_error": "As it's run here, against 9 measured levels of interstitials (all in Si or Ge), this method was 0.13 eV off on average, or 12% of the gap (28% at worst), where guessing mid-gap is 26% off. Any that it didn't find in the gap (2) count as at its edge. That missed our pass mark, since it lacked over a fifth of the levels. It gave no value for 1 more. The tests of the method as it's run here weren't blind: the calculation, and our rules for which values count, were refined after results on those cases had been seen, though nothing was fitted to them."}, "values": {"host_band_gap_eV": 5.59, "stable_charges": [2, 0], "further_charges_may_be_stable": true, "transition_levels": [{"charges": "+2/0", "above_valence_band_eV": 4.05, "below_conduction_band_eV": 1.53}]}}, "DD-RSH-CAM": {"method": {"name": "DD-RSH-CAM supercell at one k-point, with the atoms relaxed from where r²SCAN left them after a search in PBEsol, and corrected for its size, with r²SCAN's changes of energy in a larger supercell of 162 atoms", "program": "Our DFT code, after the semilocal runs in VASP 6.6.1, with our own scripts for the search, the relaxations and the size correction", "known_error": "As it's run here, against 9 measured levels of interstitials (all in Si or Ge), this method was 0.23 eV off on average, or 20% of the gap (54% at worst), and mostly too high, where guessing mid-gap is 26% off. Any that it didn't find in the gap (2) count as at its edge. That missed our pass mark, since it lacked over a fifth of the levels. It gave no value for 1 more. The tests of the method as it's run here weren't blind: the calculation, and our rules for which values count, were refined after results on those cases had been seen, though nothing was fitted to them."}, "values": {"host_band_gap_eV": 8.38, "stable_charges": [2, 0], "further_charges_may_be_stable": true, "transition_levels": [{"charges": "+2/0", "above_valence_band_eV": 5.89, "below_conduction_band_eV": 2.49}]}}}, "agreement": "The functionals r²SCAN, HSE06 and DD-RSH-CAM agree that this defect can turn positive (a donor level), and that it is stable at a charge of +2 and 0. A level counts here however deep it is, and needn't dope the crystal. Further charges may be stable in each. The one level that can be compared is (+2/0): r²SCAN, HSE06 and DD-RSH-CAM put it 72%, 72% and 70% of the way up their gaps, and differ by 2% of the gap. These results aren't independent: the hybrids start from r²SCAN's structures and spins, or from each other's, and try no other charge, and r²SCAN takes HSE06's band edges.", "formation_energy_from_the_elements_in_mid_gap": {"about": "The guest comes from its element at 0 K, and any atom that it replaces returns to its own, so no compound limits their chemical potentials. The Fermi level is in the middle of HSE06's gap, and each method has its own lowest charge there. The elements have r²SCAN's structures and magnetic orders in each method, but for weak moments and moves worth under 0.05 eV, and any change that r²SCAN found in a larger supercell is added in each. Unless it's noted otherwise, the r²SCAN and rev-vdW-DF2 values are VASP's, shifted by our DFT code's difference from it on single points in r²SCAN. The HSE06 value comes from the same code and supercells as its levels, with no dispersion forces. The rev-vdW-DF2 value comes from single points in VASP on r²SCAN's structures and spins, at each charge within 0.5 eV of the lowest in r²SCAN. HSE06's and rev-vdW-DF2's formation energies haven't been checked against measurements.", "r²SCAN": {"program": "VASP, shifted towards our DFT code", "charge": 2, "energy_eV": -3.8}, "HSE06": {"program": "our DFT code", "charge": 2, "energy_eV": -3.44, "by_charge_with_fermi_level_at_valence_band_top_eV": {"+2": -9.03, "0": -0.92}}, "rev-vdW-DF2": {"program": "VASP, shifted towards our DFT code", "charge": 2, "energy_eV": -3.85}, "agreement": {"on_the_sign": "they agree", "spread_eV": 0.41, "spread_as_percent_of_the_mean_size": 11}}, "explaining_quantities": {"about": "These are for the first supercell, and the charges that came out stable, except those whose energy is only an estimate. Each functional relaxes from the last one's structure, and stops once it's predicted to gain under 8 meV more (16 in r²SCAN, after its first step), so distances may be a few hundredths of an Å off its own minimum, or still the last one's. One k-point can split bonds that should be equal, by as much as 6% for a soft centre in a narrow gap, and so a splitting of that size doesn't show a real distortion. A guest's move off its site may be false too. Orbitals are Kohn–Sham ones at the supercell's one k-point, which misses the band edges, and count from that functional's own valence-band top with no correction for the cell's charge, so they aren't transition levels. The nearest atoms needn't all be bonded.", "host_band_edges_on_r²SCAN's_structure_with_the_mean_potentials_aligned": {"r²SCAN": {"valence_band_top_eV": 0.0, "conduction_band_bottom_eV": 4.24}, "HSE06": {"valence_band_top_eV": -0.88, "conduction_band_bottom_eV": 4.61}}, "host_static_permittivity_in_r²SCAN_principal_values": [5.9, 5.9, 6.0], "r²SCAN": {"moments_and_shares": "within VASP's atomic spheres", "by_charge": {"+2": {"nearest_atoms_Å": {"O": [2.02, 2.03, 2.12, 2.12, 2.29, 2.32]}, "largest_move_of_a_host_atom_Å": 0.41, "the_cell's_moment_μB": 0, "highest_filled_orbital": {"eV": 0.0, "percent_on_the_guest": 0}, "lowest_empty_orbital": {"eV": 4.25, "percent_on_the_guest": 1}}, "0": {"nearest_atoms_Å": {"O": [1.85, 1.97, 1.98, 2.06]}, "largest_move_of_a_host_atom_Å": 1.75, "the_cell's_moment_μB": 0, "highest_filled_orbital": {"eV": 2.33, "percent_on_the_guest": 0}, "lowest_empty_orbital": {"eV": 4.63, "percent_on_the_guest": 0}}}}, "HSE06": {"moments_and_shares": "Hirshfeld's and Voronoi's, in our DFT code", "by_charge": {"+2": {"nearest_atoms_Å": {"O": [2.04, 2.05, 2.13, 2.14, 2.26, 2.28]}, "largest_move_of_a_host_atom_Å": 0.41, "the_cell's_moment_μB": 0, "highest_filled_orbital": {"eV": -0.06, "percent_on_the_guest": 0}, "lowest_empty_orbital": {"eV": 5.79, "percent_on_the_guest": 1}}, "0": {"nearest_atoms_Å": {"O": [1.84, 1.96, 1.98, 2.08]}, "largest_move_of_a_host_atom_Å": 1.71, "the_cell's_moment_μB": 0, "highest_filled_orbital": {"eV": 2.71, "percent_on_the_guest": 0}, "lowest_empty_orbital": {"eV": 6.18, "percent_on_the_guest": 1}}}}, "DD-RSH-CAM": {"moments_and_shares": "Hirshfeld's and Voronoi's, in our DFT code", "by_charge": {"+2": {"nearest_atoms_Å": {"O": [2.03, 2.03, 2.13, 2.13, 2.22, 2.23]}, "largest_move_of_a_host_atom_Å": 0.4, "the_cell's_moment_μB": 0, "highest_filled_orbital": {"eV": -0.07, "percent_on_the_guest": 0}, "lowest_empty_orbital": {"eV": 8.58, "percent_on_the_guest": 2}}, "0": {"nearest_atoms_Å": {"O": [1.82, 1.94, 1.97, 2.07]}, "largest_move_of_a_host_atom_Å": 1.67, "the_cell's_moment_μB": 0, "highest_filled_orbital": {"eV": 3.56, "percent_on_the_guest": 0}, "lowest_empty_orbital": {"eV": 8.99, "percent_on_the_guest": 1}}}}}, "structure": {"host": {"relaxed_in": "r²SCAN", "relaxed_by": "our DFT code", "cell": {"a": 4.988, "c": 5.674}, "sites": [["Ge", "3a", 0.4511, 0, "1/3"], ["O", "6c", 0.093, 0.6968, 0.4232]], "starting_structure": "a measured one from the Crystallography Open Database"}, "defect_in_r²SCAN": {"supercell_vectors_Å": [[-4.988, -8.639, 0.0], [-9.975, 0.0, 0.0], [0.0, 0.0, -11.349]], "the_16_nearest_atoms_from_the_guest_by_charge_Å": {"+2": [["O", 1.98, 0.12, 0.4], ["O", -1.1, -1.65, -0.42], ["O", -0.33, 1.64, 1.3], ["O", -1.25, 1.11, -1.31], ["O", -0.91, -0.74, 1.97], ["O", 1.1, 0.43, -1.99], ["Ge", -2.26, -1.33, 0.94], ["Ge", 2.29, 1.29, -0.96], ["Ge", -0.42, 0.73, 2.86], ["Ge", -0.42, 0.73, -2.88], ["O", -3.25, 0.01, 0.42], ["O", 1.62, 2.82, -0.43], ["Ge", 0.55, 3.16, 0.95], ["Ge", -3.01, 1.11, -0.96], ["Ge", 3.01, -1.25, 0.96], ["Ge", -0.42, -3.23, -0.98]], "0": [["O", 0.92, -0.2, -1.59], ["O", -1.94, 0.28, -0.17], ["O", -0.63, -1.83, 0.39], ["O", 1.47, -0.29, 1.41], ["O", 1.21, 2.01, 0.25], ["Ge", 2.56, 1.04, 0.92], ["Ge", -2.43, -1.64, -0.26], ["O", -1.58, 1.42, 2.31], ["Ge", -2.84, 1.06, 1.12], ["O", -1.97, -1.8, -2.08], ["Ge", 1.43, -1.24, -2.84], ["Ge", 0.12, -3.31, 0.89], ["Ge", 1.6, -1.4, 2.83], ["Ge", 1.43, 3.23, -1.05], ["O", 3.63, 0.66, -0.41], ["O", 0.72, 2.68, -2.55]]}}}, "notes": {"on all the methods": ["Charges from +2 to 0 were calculated, in a supercell of 72 atoms whose images lie 10.0 Å apart. There, at one mean-value k-point, away from Γ, VASP relaxed 44 defect structures with PBEsol, and then, with r²SCAN, the best at each charge that the defect held. A relaxation stops, often at its first step in the second functional, once it is predicted to gain under 4 meV more in the first or 8 meV in the second (16 after its first step), and that gain is counted. One that runs out of steps may have up to 50 meV left. The size correction (after Kumagai and Oba) uses a static permittivity of 5.9 to 6.0 by axis. Of the structures in PBEsol, 24 began from random places, at charges of +2 and 0. Where PBEsol left other forms near the best there, the lowest few were relaxed in r²SCAN too. Last, two in PBEsol began from the best structure of a nearby charge. That stage, with its finds carried to nearby charges, lowered the first supercell's own state by 0.35 eV at +1 and 0.88 eV at 0. Since the first supercell's size can decide between close structures, one more of them, at a charge of +2, was relaxed in r²SCAN in a larger one too. No clearly lower state came of that.", "No run was made at a negative charge, since the search stops where PBEsol shows no level of the defect's own for more electrons, so such a state isn't ruled out.", "Only its likeliest places and some random ones were calculated, so a lower one may have been missed.", "A guest that takes a host atom's site, and leaves that atom between the others, can count as this defect too, but the search often misses such forms. The values aren't compared with those of the two as separate defects, which may cost less.", "Only the nearest neighbours are listed, so longer bonds may be left out.", "Every value leaves out spin–orbit coupling, which in r²SCAN hardly changes the host's gap.", "The host was relaxed with its symmetry kept. On a coarser k-mesh that both codes took, VASP's gap with the supercell's PAW files differs from our DFT code's in HSE06 by −0.032 eV (−0.6%), and in DD-RSH-CAM by −0.039 eV (−0.5%).", "DD-RSH-CAM's share of exact exchange comes from the electronic permittivity in r²SCAN, and wasn't made self-consistent. Fitted to the screening in the random-phase approximation on r²SCAN's bands, its inverse range is 1.37 Å⁻¹.", "The search can still miss a lower structure. In 91 settled defects of a random sample, twelve further random starting structures at each charge that they held lowered the least energy at some Fermi level by over 0.1 eV in 11, in r²SCAN's first supercell. The median of those falls was 0.4 eV (17% of the gap), and the largest 1.9 eV. Counting unstable charges too, 27 of 424 states fell by over 0.1 eV. This record's values include no such further random structures.", "At a charge of +1, the stage with random starts replaced the search's earlier state, for a gain of under 0.5 eV. That earlier state didn't go on to any larger supercell or hybrid, where it could be the lower. ", "To scale any error here, 0.1 eV is 1.8% of this crystal's gap in HSE06. The tests and other runs of ours that the methods' notes cite mostly used earlier builds of the programs."], "on r²SCAN": ["Aligned by the mean electrostatic potential, HSE06's valence-band top lies 0.88 eV below r²SCAN's, and its conduction-band bottom 0.37 eV above r²SCAN's, whose gap is 4.24 eV with the supercell's settings. Unless it is said below, a deep level stays put while those edges move, so its depth changes by that edge's shift.", "With r²SCAN, VASP also relaxed the states that are stable or nearly so in a larger supercell, of 162 atoms whose images lie 14.3 Å apart, and corrected them likewise. That changed their energies by 0.00 eV at +2, +0.15 eV at +1, −0.05 eV at +1 with the electron trapped and −0.03 eV at 0. The results include those changes, while the structures and the relaxation that follows a capture are the first cell's. Any other charge takes the change of the nearest one that was repeated without a trapped carrier. Counting from the valence-band top, the first cell alone gave (+2/0) at 3.98 eV.", "The level (+2/0) takes more than one electron at once (negative U), and there the charge +1 lies 0.11 eV higher with its electron self-trapped (and its self-interaction taken out).", "At a charge of +2, it has 6 O at 2.02 to 2.32 Å. At a charge of 0, it has 4 O at 1.85 to 2.06 Å, and one Ge atom has moved 1.7 Å away from it.", "From its element at 0 K, whatever else that would form, it costs 3.84 eV less.", "The following capture's numbers are only for information, and aren't settled, since one of its two states is never stable. At a charge of +1 the defect can capture a hole from the valence-band top, which frees 4.08 eV. The atoms then move, by 5.1 amu^½ Å in mass-weighted distance, and give 1.93 eV to phonons, so the emission peaks at 2.14 eV. Of that relaxation, 0.33 eV is the correction for the cell's size, mostly for the ions' polarisation beyond it. The motion and its forces are only those within the cell. By the forces that set off that motion, the phonons' mean energy is 59 meV, and so the Huang–Rhys factor is 33. That makes the band 0.80 eV wide at half its height in the cold, and 0.88 eV at 300 K. The two states' parabolas cross 0.59 eV up, which is the classical barrier to capture without light. Any error in HSE06's gap passes into these energies. This capture is at the level (+2/+1), 4.08 eV above the valence-band top and 1.41 eV below the conduction-band bottom. That isn't among the levels above, since the state at a charge of +1 misses being stable by 0.11 eV where it comes nearest. In that state the electron traps itself. 37% of its orbital is on one Ge, with 43% in all on three O nearby. The Ge's 4 bonds to O, of 1.72 to 1.82 Å, lengthen by between 0.07 and 0.16 Å. At one O, the angle between its two bonds closes from 128° to 108°.", "With the Fermi level at the valence-band top, the formation energy is −1.37 eV at a charge of +1. By these runs that charge is never stable.", "O₂ is taken as no richer than at 1000 K and 1 bar, and all else is at 0 K. With the Fermi level less than 2.72 eV above the valence-band top its energy is below zero, so it would form until it had pushed the Fermi level back.", "HSE06 often makes so wide a gap too narrow, by a few tenths of an eV or, in the widest, by over 2 eV, so levels may lie further from one edge or both than is given, and one just inside the true gap may be missed. The edges' error also passes into the formation energies of charged states, and of those with a shallow or localised carrier.", "The chemical potentials rest on energies at 0 K in r²SCAN, by our DFT code, of the elements, the host and any competing phases, each relaxed within its symmetry and searched for lower magnetic states in small cells. Those phases were picked from lists of known and predicted crystals by earlier calculations and learned potentials' estimates, so one may have been missed. Unmeasured cells that seem to be only the host with a little of the guest weren't counted.", "Between the charges +2 and 0 this Mg's Bader charge changes by only 0.01 e, so the carriers that make that difference probably lie mostly on the host's atoms."], "on HSE06": ["Our DFT code then relaxed the perfect cell and four of the defect's structures in HSE06, on the same lattice. The perfect cell's atoms moved by up to 0.06 Å, which gained 0.86 eV, and the defect's structures were given the same moves beforehand. The valence-band top and the gap of 5.58 eV are HSE06's by our DFT code for the crystal's own cell, whose atoms were relaxed likewise, but on a k-mesh and with its symmetry kept. That widened the gap by 0.10 eV.", "At each structure's end our DFT code searched for a lower electronic state, with the net spin free. The atoms were held in that search, so it can miss a state that is lower only once they have moved. For the states that count it found none more than 0.03 eV lower.", "With r²SCAN, VASP also relaxed the states that are stable or nearly so in a larger supercell, of 162 atoms whose images lie 14.3 Å apart, and corrected them likewise. That changed their energies by 0.00 eV at +2, −0.05 eV at +1 and −0.03 eV at 0. HSE06 wasn't run in that cell, and its energies at those charges are given the same changes. Any other charge takes the change of the nearest one that was repeated without a trapped carrier. Where its own electron is spread and not trapped, that state takes the change of the one without it.", "As the Fermi level rises through the gap, the defect's charge goes from +2 to 0. (+2/0) lies 4.05 eV above the valence-band top and 1.53 eV below the conduction-band bottom. It takes more than one electron at once (negative U), and there the charge +1 lies 0.80 eV higher. No negative state was found to be stable in the gap.", "Counting from the valence-band top, the study from r²SCAN's energies, in HSE06's gap of 5.49 eV on r²SCAN's structure, has (+2/0) at 3.97 eV.", "At a charge of +2, it has 6 O at 2.04 to 2.28 Å. At a charge of 0, it has 4 O at 1.84 to 2.08 Å, and one Ge atom has moved 1.7 Å away from it.", "The defect's own relaxation in HSE06 gained 0.04 eV at +2, 0.04 eV at +1 and 0.09 eV at 0.", "HSE06 often makes so wide a gap too narrow, by a few tenths of an eV or, in the widest, by over 2 eV, so levels may lie further from one edge or both than is given, and one just inside the true gap may be missed."], "on DD-RSH-CAM": ["Our DFT code then relaxed the perfect cell and four of the defect's structures in DD-RSH-CAM, on the same lattice. The perfect cell's atoms moved by up to 0.12 Å, which gained 3.44 eV, and the defect's structures were given the same moves beforehand. The valence-band top and the gap of 8.38 eV are DD-RSH-CAM's by our DFT code for the crystal's own cell, whose atoms were relaxed likewise, but on a k-mesh and with its symmetry kept. That widened the gap by 0.43 eV. DD-RSH-CAM's share of exact exchange falls from 100% at short range to 34% at long range, which is the inverse of the crystal's electronic permittivity, and is half way between at 0.3 Å.", "At each structure's end our DFT code searched for a lower electronic state, with the net spin free. The atoms were held in that search, so it can miss a state that is lower only once they have moved. For the states that count it found none more than 0.03 eV lower.", "With r²SCAN, VASP also relaxed the states that are stable or nearly so in a larger supercell, of 162 atoms whose images lie 14.3 Å apart, and corrected them likewise. That changed their energies by 0.00 eV at +2, −0.05 eV at +1 and −0.03 eV at 0. DD-RSH-CAM wasn't run in that cell, and its energies at those charges are given the same changes. Any other charge takes the change of the nearest one that was repeated without a trapped carrier. Where its own electron is spread and not trapped, that state takes the change of the one without it.", "As the Fermi level rises through the gap, the defect's charge goes from +2 to 0. (+2/0) lies 5.89 eV above the valence-band top and 2.49 eV below the conduction-band bottom. It takes more than one electron at once (negative U), and there the charge +1 lies 0.81 eV higher. No negative state was found to be stable in the gap.", "Counting from the valence-band top, the study from r²SCAN's energies, in HSE06's gap of 5.5 eV, has (+2/0) at 3.97 eV. That puts (+2/0) 1.52 eV below HSE06's conduction-band bottom.", "At a charge of +2, it has 6 O at 2.03 to 2.23 Å. At a charge of 0, it has 4 O at 1.82 to 2.07 Å, and one Ge atom has moved 1.7 Å away from it.", "The defect's own relaxation in DD-RSH-CAM gained 0.16 eV at +2, 0.77 eV at +1 and 0.34 eV at 0.", "In our tests on oxides of Zn, Cd or main-group metals, DD-RSH-CAM's gap was usually wider than the measured one, in nine of them by 0.7 eV on average. So this gap may be too wide, and levels may lie nearer one edge or both than is given."]}, "run_times": ["HSE06 single point, with a search for lower states, in our DFT code (72 atoms): 269 s on 8 vCPUs (AMD EPYC).", "HSE06 relaxation, with a search for lower states, in our DFT code, 5 runs (72 to 73 atoms): 341 to 1,415 s each on 8 vCPUs (AMD EPYC, Intel Xeon).", "HSE06 band edges of the host in our DFT code (9 atoms): 13 s on 16 vCPUs (AMD EPYC).", "HSE06 relaxation of the host's own cell in our DFT code (9 atoms): 27 s on 8 vCPUs (AMD EPYC).", "HSE06 band edges of the host in our DFT code (9 atoms): 71 s on 8 vCPUs (Intel Xeon).", "DD-RSH-CAM single point, with a search for lower states, in our DFT code (72 atoms): 865 s on 8 vCPUs (Intel Xeon).", "DD-RSH-CAM relaxation, with a search for lower states, in our DFT code, 6 runs (72 to 73 atoms): 454 to 4,054 s each on 8 vCPUs (AMD EPYC, Intel Xeon).", "DD-RSH-CAM band edges of the host in our DFT code (9 atoms): 24 s on 16 vCPUs (AMD EPYC).", "DD-RSH-CAM relaxation of the host's own cell in our DFT code (9 atoms): 123 s on 8 vCPUs (Intel Xeon).", "DD-RSH-CAM band edges of the host in our DFT code (9 atoms): 52 s on 8 vCPUs (Intel Xeon).", "HSE06 single point of a reference in our DFT code (2 atoms): 24 s on 8 vCPUs (AMD EPYC).", "r²SCAN single point, with a search for lower states, in our DFT code, 3 runs (72 to 73 atoms): 94 to 120 s each on 8 vCPUs (Intel Xeon).", "r²SCAN single point of a reference in our DFT code (2 atoms): 4 s on 8 vCPUs (AMD EPYC)."]}